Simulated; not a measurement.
{"formula": "Nb2Cu2GeSi", "space_group": "P4mm", "property": "plasma frequency and Fermi velocity", "method": {"name": "r²SCAN", "program": "The DFT code and BoltzTraP2 26.3.1", "known_error": "In our tests on 28 metals, its plasma frequencies missed the measured ones by 13% in the median and were mostly too high, most of all in the magnets Fe and FeSn, at 1.7 and 2.6 times the measured."}, "notes": ["BoltzTraP2 interpolated the bands from 3780 irreducible k-points. The sums over the Fermi surface are at 300 K, without spin–orbit coupling. The plasma frequency is Drude's, unscreened. All electrons are taken to have one mean free path λ, which isn't calculated. Correlations that make electrons heavier are left out."], "structure": {"cell": {"a": 3.587, "c": 6.683}, "sites": [["Nb", "1a", 0, 0, 0], ["Nb", "1b", 0.5, 0.5, 0.2713], ["Cu", "2c", 0.5, 0, 0.6479], ["Ge", "1a", 0, 0, 0.3981], ["Si", "1b", 0.5, 0.5, 0.8813]], "relaxed_in": "r²SCAN", "starting_structure": "a calculated one from the Open Quantum Materials Database"}, "values": {"plasma_frequency_eV": 2.44, "rms_fermi_velocity_1e5_m_per_s": 4.42, "resistivity_times_mean_free_path_1e-16_ohm_m2": 38.7}, "ground_state": {"method": "r²SCAN", "program": "dft", "energy_above_hull_meV_per_atom": 0, "magnetic_order": "none"}, "notes_on_the_results": {"notes": ["On their own k-mesh, these sums have 0.17 states per eV and atom at the Fermi level.", "The resistivity times λ is 38.5 × 10⁻¹⁶ Ω m² in the ab plane and 39.1 along c, with a harmonic mean of 38.7."]}, "run_times": {"this_property": ["r²SCAN single point with band energies, 6 runs (6 atoms, 512 k-points): from 14 s (bands at 90 k-points) to 33 s (bands at 320 k-points) on 4 vCPUs (AMD EPYC), summing to 2.7 min.", "r²SCAN single point with band energies, 4 runs (6 atoms, 512 k-points): from 9 s (bands at 550 k-points) to 21 s (bands at 1,890 k-points) on 16 vCPUs (AMD EPYC), summing to 70 s.", "BoltzTraP2, band interpolation and Boltzmann transport, 4 runs (6 atoms, 5 bands): from 4 s (90 irreducible k-points) to 15 s (1,430 irreducible k-points) on 4 vCPUs (AMD EPYC), summing to 29 s.", "BoltzTraP2, band interpolation and Boltzmann transport (6 atoms, 5 bands, 3,780 irreducible k-points): 69 s on 32 vCPUs (Intel Xeon).", "Together these used 68 vCPU-minutes."]}}